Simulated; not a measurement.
{"formula": "C14H12AgN3O5", "space_group": "P-1", "property": "Bader charges", "method": {"name": "r²SCAN+rVV10, with Bader's analysis of the density", "program": "our DFT code", "known_error": "In our tests on over 100 crystals, our DFT code's and VASP's mean charges of an element differed by 0.01 e in the median, and by about 0.3 e at most, in perchlorates, where our DFT code's match a calculation with all the electrons."}, "notes": ["Sites are numbered by element in the order of the structure's list, and are given only where an element's atoms differ by 0.05 e or more.", "A Bader charge is not an oxidation state: in a salt it's usually smaller, and in an alloy it also counts how the atoms share the space.", "Our own script averages the atoms' charges, and gives any maximum of the density on a bond between two like atoms of a non-metal or metalloid to those atoms.", "The remaining notes are on the crystal's structure and ground state.", "r²SCAN+rVV10 puts Cu's and Ag's filled d levels too high, so such a compound's gap is typically 0.6 to 1.1 eV too narrow, and can close."], "values": {"mean_charges_e": {"Ag": 0.65, "C": 0.3, "O": -0.8, "N": -0.59, "H": 0.08}, "charges_of_unlike_sites_e": {"C1": 0.43, "C2": 1.21, "C3": -0.02, "C4": -0.02, "C5": 0.54, "C6": 0.0, "C7": 0.54, "C8": 0.43, "C9": -0.03, "C10": 1.2, "C11": 0.0, "C12": -0.05, "C13": -0.03, "C14": -0.02, "O1": -1.15, "O2": -0.6, "O3": -0.56, "O4": -1.16, "O5": -0.55, "N1": -1.33, "N2": -1.32, "N3": 0.87, "H1": 0.05, "H2": 0.08, "H3": 0.1, "H4": 0.06, "H5": 0.13, "H6": 0.06, "H7": 0.06, "H8": 0.06, "H9": 0.08, "H10": 0.13, "H11": 0.11, "H12": 0.06}, "mean_basin_volumes_Å3": {"Ag": 22.9, "C": 9.0, "O": 15.4, "N": 10.0, "H": 6.1}}, "structure": {"cell": {"a": 6.566, "b": 10.096, "c": 10.567, "alpha": 104.3, "beta": 92.48, "gamma": 94.09}, "sites": [["Ag", "2i", 0.2062, 0.3174, 0.1404], ["C", "2i", 0.1177, 0.675, 0.5061], ["C", "2i", 0.1793, 0.6409, 0.282], ["C", "2i", 0.1974, 0.7839, 0.2954], ["C", "2i", 0.2312, 0.8304, 0.1862], ["C", "2i", 0.2386, 0.5963, 0.0629], ["C", "2i", 0.2534, 0.7373, 0.0654], ["C", "2i", 0.2655, 0.4972, 0.9423], ["C", "2i", 0.252, 0.0336, 0.7224], ["C", "2i", 0.2936, 0.7808, 0.9502], ["C", "2i", 0.2724, 0.2709, 0.8303], ["C", "2i", 0.3078, 0.544, 0.83], ["C", "2i", 0.3221, 0.6871, 0.8364], ["C", "2i", 0.3163, 0.3071, 0.7129], ["C", "2i", 0.3347, 0.4436, 0.7143], ["O", "2i", 0.1408, 0.5838, 0.3811], ["O", "2i", 0.1764, 0.1578, 0.2482], ["O", "2i", 0.2824, 0.0999, 0.4226], ["O", "2i", 0.2504, 0.1409, 0.8402], ["O", "2i", 0.3785, 0.3019, 0.3971], ["N", "2i", 0.1994, 0.5511, 0.1699], ["N", "2i", 0.2495, 0.3628, 0.9409], ["N", "2i", 0.2818, 0.1877, 0.3581], ["H", "2i", -0.0004, 0.7438, 0.4985], ["H", "2i", 0.071, 0.6103, 0.5699], ["H", "2i", 0.1858, 0.8565, 0.3883], ["H", "2i", 0.1334, 0.0437, 0.6505], ["H", "2i", 0.2391, 0.9396, 0.1928], ["H", "2i", 0.2637, 0.7335, 0.5433], ["H", "2i", 0.216, 0.9391, 0.7515], ["H", "2i", 0.3041, 0.89, 0.9561], ["H", "2i", 0.3565, 0.7185, 0.7483], ["H", "2i", 0.3367, 0.2299, 0.6241], ["H", "2i", 0.3719, 0.4743, 0.626], ["H", "2i", 0.4015, 0.034, 0.6808]], "relaxed_in": "r²SCAN+rVV10", "starting_structure": "a measured one from the Crystallography Open Database"}, "ground_state": {"method": "r²SCAN+rVV10", "program": "our DFT code", "energy_above_hull_meV_per_atom": 353, "magnetic_order": "none"}, "notes_on_the_results": {"notes": ["The basins leave out 3% of the cell, where the density is under 0.001 electrons per bohr³.", "The remaining notes are on the crystal's structure and ground state.", "Its volume ends 7% smaller than in the measured structure from which it began. The calculation leaves out thermal and zero-point expansion."]}, "run_times": {"this_property": ["Our DFT code, r²SCAN+rVV10 single point with Bader charges (70 atoms, 60 k-points): 80 s on 16 vCPUs (Intel Xeon)."]}}